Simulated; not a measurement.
{"formula": "Y2Co2Ga3", "space_group": "C2/m", "property": "Bader charges", "method": {"name": "r²SCAN, with Bader's analysis of the density", "program": "our DFT code", "known_error": "In our tests on over 100 crystals, our DFT code's and VASP's mean charges of an element differed by 0.01 e in the median, and by about 0.3 e at most, in perchlorates, where our DFT code's match a calculation with all the electrons."}, "notes": ["Sites are numbered by element in the order of the structure's list, and are given only where an element's atoms differ by 0.05 e or more.", "A Bader charge is not an oxidation state: in a salt it's usually smaller, and in an alloy it also counts how the atoms share the space.", "Our own script averages the atoms' charges, and gives any maximum of the density on a bond between two like atoms of a non-metal or metalloid to those atoms.", "Electrons between the atoms, as in an electride, count as an atom's unless the density has a maximum there.", "The remaining notes are on the crystal's structure and ground state.", "r²SCAN puts the magnetic metals Cr, Fe and Co too low in energy beside many of their compounds, so one that has been made can seem unstable, most of all where that element is among its competing phases.", "r²SCAN can give a metal moments that are too large, or that the real one lacks, and can choose the wrong order."], "caution": "The crystal's structure or ground state is in some doubt; see the notes after the results.", "values": {"mean_charges_e": {"Y": 1.57, "Co": -0.9, "Ga": -0.45}, "charges_of_unlike_sites_e": {"Ga1": -0.37, "Ga2": -0.49}, "mean_basin_volumes_Å3": {"Y": 16.0, "Co": 17.3, "Ga": 18.7}}, "structure": {"cell": {"a": 10.046, "b": 3.954, "c": 6.904, "beta": 116.62}, "sites": [["Y", "4i", 0.3567, 0, 0.2281], ["Co", "4i", 0.3699, 0, 0.8037], ["Ga", "2a", 0, 0, 0], ["Ga", "4i", 0.1452, 0, 0.4453]], "relaxed_in": "r²SCAN", "starting_structure": "a calculated one from the Alexandria database"}, "ground_state": {"method": "r²SCAN", "program": "our DFT code", "energy_above_hull_meV_per_atom": 97, "magnetic_order": "antiferromagnetic"}, "notes_on_the_results": {"notes": ["The remaining notes are on the crystal's structure and ground state.", "In its magnetic order, a distortion strains the crystal by up to 0.2% and shifts atoms by up to 0.01 Å, which is averaged out in the structure that is given."]}, "run_times": {"this_property": ["Our DFT code, r²SCAN single point with Bader charges (14 atoms, 400 k-points, spin-polarised): 1.8 min on 16 vCPUs (AMD EPYC)."]}}